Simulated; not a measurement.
{"formula": "Y4RuRh", "space_group": "C2/c", "property": "relaxed structure and formation energy", "method": {"name": "r²SCAN", "program": "our DFT code", "known_error": "On alloys and other crystals with few anions or none in our tests, it missed measured formation enthalpies by 0.05 eV per atom and volumes by 1.5% on average. Its competing phases and elements may have used any of our builds. Put on one zero, their energies agreed within 0.13 meV per atom in nine of ten, but about one magnetic run in fifty ended in another state."}, "notes": ["A learned potential took the relaxation's first steps, and DFT finished it. No distortion of lower symmetry was looked for, except any that an order of spins or orbitals brings, so the crystal may be unstable against one.", "The hull is built from a list of measured and predicted phases of these elements, in the same method. Most of those were relaxed by a learned potential and then loosely by DFT, which in a few left the potential's cell as it was.", "In our tests the cohesive energies of 22 transition metals missed by 0.4 eV per atom on average, and a compound carries its elements' errors in proportion.", "The states at the Fermi level are averaged over about 0.1 eV.", "A label such as Y1 counts that element's sites, in the structure's order.", "The formation energy is relative to hcp Y (ferromagnetic in r²SCAN, unlike the real metal; the moments lower that metal by about 40 meV per Y atom), hcp Ru and fcc Rh.", "Our list of phases has no other structure of this formula, so none was compared."], "values": {"formation_energy_eV_per_atom": -0.489, "energy_above_hull_meV_per_atom": 19, "cohesive_energy_eV_per_atom": 5.19, "band_gap_eV": 0.0, "states_at_fermi_level_per_eV_per_atom": 0.63, "unenhanced_sommerfeld_coefficient_mJ_per_K2_per_mol_of_atoms": 1.49, "density_g_per_cm3": 6.15, "volume_Å3_per_atom": 25.19, "magnetic_order": "none", "dimensions_of_bonding": 3, "is_polar": false, "nearest_neighbours_Å": {"Y–Rh": 2.82, "Y–Ru": 2.82}, "neighbours": {"Y1": "2 Rh at 2.90 and 3.07 Å, 2 Ru at 2.93 and 2.96 Å and 8 Y at 3.36 to 3.77 Å", "Y2": "2 Ru at 2.82 and 2.89 Å, 2 Rh at 2.82 and 3.12 Å and 9 Y at 3.36 to 3.73 Å", "Ru": "8 Y at 2.82 to 2.96 Å and 2 Ru at 3.17 Å", "Rh": "8 Y at 2.82 to 3.12 Å"}, "lowest_mixture_of_other_formulas": [{"formula": "Y7Ru3", "space_group": "Pnma", "share_of_atoms": 0.556, "formation_energy_eV_per_atom": -0.326, "structure_is_by_analogy": true}, {"formula": "Y5Rh3", "space_group": "P4/ncc", "share_of_atoms": 0.444, "formation_energy_eV_per_atom": -0.737, "structure_is_by_analogy": true}], "energy_above_that_mixture_meV_per_atom": 19}, "structure": {"cell": {"a": 8.952, "b": 13.023, "c": 6.343, "beta": 125.17}, "sites": [["Y", "8f", 0.1329, 0.1756, 0.1035], ["Y", "8f", 0.1972, 0.4358, 0.2636], ["Ru", "4e", 0, 0.9999, 0.25], ["Rh", "4e", 0, 0.6359, 0.25]], "relaxed_in": "r²SCAN", "before_relaxation": {"source": "a calculated one from the Alexandria database", "space_group": "C2/c", "cell": {"a": 8.98, "b": 13.042, "c": 6.338, "beta": 124.72}, "sites": [["Y", "8f", 0.1306, 0.1764, 0.101], ["Y", "8f", 0.1971, 0.4363, 0.2661], ["Ru", "4e", 0, 0.9993, 0.25], ["Rh", "4e", 0, 0.6358, 0.25]]}}, "repeats": [{"of": "relaxation and ground state", "report": ["VASP relaxed Y₄RuRh again in r²SCAN, from our DFT code's structure but with its own starting spins, with VASP's own PAW files and energies of the elements. Our DFT code's values are in brackets.", "It has space group C2/c, with a = 8.957 Å (8.952 Å), b = 13.024 Å (13.023 Å), c = 6.346 Å (6.343 Å), β = 125.21° (125.17°), and no atom shifted by more than 0.005 Å within the cell.", "Formation energy: −0.489 eV per atom (−0.489).", "Volume: 25.20 Å³ per atom (25.19).", "Gap: 0.00 eV (0.00)."], "run_times": {"this_calculation": ["The learned potential PET-OMat, finite-difference Hessian to precondition DFT's relaxation (12 atoms): 12 s on 4 vCPUs (AMD EPYC)."]}}], "notes_on_the_results": {"notes": ["No lower state came from starting with parallel or opposed spins."]}, "run_times": {"relaxation_and_ground_state": ["The learned potential PET-MAD, first guess at the structure, which DFT may not use (12 atoms): 14 s on 4 vCPUs (AMD EPYC).", "Our DFT code, r²SCAN single point, 2 runs (12 atoms): 14 s (120 k-points, light settings) and 45 s (36 k-points, spin-polarised) on 4 vCPUs (AMD EPYC).", "Our DFT code, r²SCAN single point, 9 runs (12 atoms): from 12 s to 20 s (both of those: 120 k-points, spin-polarised, light settings) on 16 vCPUs (AMD EPYC), summing to 2.4 min.", "Our DFT code, r²SCAN relaxation (12 atoms, 120 k-points, 5 steps): 15 s on 16 vCPUs (AMD EPYC).", "Our DFT code, r²SCAN single point with band energies (12 atoms, 150 k-points, bands at 233 k-points): 21 s on 16 vCPUs (AMD EPYC).", "Together these used 53 vCPU-minutes."]}}